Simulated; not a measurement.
{"formula": "AgPS", "space_group": "Pnma", "property": "point defect", "of": {"defect": "interstitial H"}, "method": {"name": "HSE06 supercell at one k-point, with the atoms held where r²SCAN left them after a search in PBEsol, and corrected for its size", "program": "VASP 6.6.1, with our DFT code for the band gap and the permittivities, and pydefect 0.10.1 for the correction", "known_error": "Hydrogen's levels were 0.09 eV from measured ones on average in eight semiconductors."}, "notes": ["Charges from +1 to −1 were calculated, in a supercell of 72 atoms whose images lie 11.8 Å apart. There, at one mean-value k-point, away from Γ, VASP relaxed 13 defect structures with PBEsol, and then, with r²SCAN, the best at each charge that the defect held. A relaxation stops, often at its first step in the second functional, once it is predicted to gain under 4 meV more in the first or 8 meV in the second, and that gain is counted. One that runs out of steps may have up to 50 meV left. The size correction (after Kumagai and Oba) uses a static permittivity of 9.6 to 10.6 by axis, from our DFT code's perturbation theory with r²SCAN. That functional gives this crystal a direct gap of only 0.49 eV, so the permittivity is a rough one, from a coarse k-mesh that avoids the points of high symmetry.", "Only its likeliest places were calculated, so a lower one may have been missed. Only the nearest neighbours are listed, so longer bonds may be left out.", "The remaining notes are on the crystal's structure and ground state.", "r²SCAN puts Cu's and Ag's filled d levels too high, so such a compound's gap is typically 0.6 to 1.1 eV too narrow, and can close."], "structure": {"cell": {"a": 11.992, "b": 3.541, "c": 5.878}, "sites": [["Ag", "4c", 0.1468, 0.25, 0.0913], ["P", "4c", 0.0013, 0.25, 0.3739], ["S", "4c", 0.3428, 0.25, 0.2666]], "relaxed_in": "r²SCAN", "starting_structure": "a calculated one from the Alexandria database"}, "values": {"host_band_gap_eV": 0.89, "stable_charges": [1, -1], "transition_levels": [{"charges": "+1/-1", "above_valence_band_eV": 0.57, "below_conduction_band_eV": 0.32}]}, "ground_state": {"method": "r²SCAN", "program": "our DFT code", "energy_above_hull_meV_per_atom": 35, "magnetic_order": "none"}, "notes_on_the_results": {"notes": ["VASP then ran HSE06 on three of the defect's structures and on the perfect cell, with the atoms held. Those are the states that were stable in r²SCAN or might become so, and the hybrid hasn't tested any other charge. The valence-band top is the perfect cell's highest level, moved by r²SCAN's step from its k-point to the true top, and the gap of 0.9 eV is HSE06's by our DFT code.", "As the Fermi level rises through the gap, the defect's charge goes from +1 to −1. (+1/−1) lies 0.57 eV above the valence-band top and 0.32 eV below the conduction-band bottom. It takes more than one electron at once (negative U), and there the charge 0 lies 0.14 eV higher.", "Counting from the valence-band top, the study from r²SCAN's energies, in the same gap, has (+1/−1) at 0.57 eV.", "At a charge of +1, it has 1 S at 1.38 Å. At a charge of −1, it has 1 P at 1.41 Å."]}, "run_times": {"this_property": ["Our DFT code, r²SCAN single point (12 atoms, 48 k-points): 8 s on 4 vCPUs (AMD EPYC).", "Our DFT code, HSE06 single point with band energies (12 atoms, 64 k-points, bands at 1 k-point): 65 s on 16 vCPUs (AMD EPYC).", "Our DFT code, HSE06 single point (12 atoms, 64 k-points): 46 s on 16 vCPUs (AMD EPYC).", "Our DFT code, r²SCAN single point with band energies (12 atoms, 120 k-points, bands at 4 k-points): 10 s on 4 vCPUs (AMD EPYC).", "Our DFT code, r²SCAN DFPT permittivity and Born charges with their ground state (12 atoms, 30 k-points): 1.8 min on 16 vCPUs (AMD EPYC).", "Our DFT code, r²SCAN DFPT Γ-point phonons with their ground state (12 atoms, 30 k-points): 6.3 min on 16 vCPUs (AMD EPYC).", "pydefect, finite-size charge corrections, 15 runs: 2 to 3 s each on 4 vCPUs (AMD EPYC), summing to 39 s.", "Its runs, timed or not, include those on the perfect crystal, and the semilocal search for the defect's structures."]}}